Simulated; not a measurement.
{"formula": "Ca3Ni2In2", "space_group": "Pbcm", "property": "plasma frequency and Fermi velocity", "method": {"name": "r²SCAN", "program": "The DFT code and BoltzTraP2 26.3.1", "known_error": "In our tests on 28 metals, its plasma frequencies missed the measured ones by 13% in the median and were mostly too high, most of all in the magnets Fe and FeSn, at 1.7 and 2.6 times the measured."}, "notes": ["BoltzTraP2 interpolated the bands from 2700 irreducible k-points. The sums over the Fermi surface are at 300 K, without spin–orbit coupling. The plasma frequency is Drude's, unscreened. All electrons are taken to have one mean free path λ, which isn't calculated. Correlations that make electrons heavier are left out."], "values": {"plasma_frequency_eV": 1.93, "rms_fermi_velocity_1e5_m_per_s": 2.36, "resistivity_times_mean_free_path_1e-16_ohm_m2": 34.7, "lowest_plasma_frequency_eV": 1.38, "highest_plasma_frequency_eV": 2.36, "resistivity_times_mean_free_path_along_best_axis_1e-16_ohm_m2": 25.3, "resistivity_times_mean_free_path_along_worst_axis_1e-16_ohm_m2": 58.4}, "structure": {"cell": {"a": 5.883, "b": 8.283, "c": 13.563}, "sites": [["Ca", "4d", 0.1432, 0.2424, 0.25], ["Ca", "8e", 0.3462, 0.6038, 0.5955], ["Ni", "8e", 0.1203, 0.53, 0.0862], ["In", "4c", 0.1359, 0.25, 0], ["In", "4d", 0.3368, 0.5905, 0.25]], "relaxed_in": "r²SCAN", "starting_structure": "a calculated one from the Alexandria database"}, "ground_state": {"method": "r²SCAN", "program": "dft", "energy_above_hull_meV_per_atom": 37, "magnetic_order": "none"}, "notes_on_the_results": {"notes": ["The plasma frequency is 2.36 eV along b, 1.92 along c and 1.38 along a, with a root mean square of 1.93. On their own k-mesh, these sums have 0.60 states per eV and atom at the Fermi level.", "The resistivity times λ is 25.3 × 10⁻¹⁶ Ω m² along b, 33.5 along c and 58.4 along a, with a harmonic mean of 34.7."]}, "run_times": {"this_property": ["r²SCAN single point with band energies, 15 runs (28 atoms, 105 k-points): from 16 s (bands at 30 k-points) to 5.2 min (bands at 320 k-points) on 16 vCPUs, summing to 41 min.", "BoltzTraP2, band interpolation and Boltzmann transport, 6 runs (28 atoms, 13 bands): from 3 s (30 irreducible k-points) to 57 s (2,700 irreducible k-points) on 4 vCPUs (Intel Xeon), summing to 82 s.", "Together these used 11 vCPU-hours."]}}